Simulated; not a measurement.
{"formula": "Pd2N2F3", "space_group": "C2/m", "property": "band gap", "method": {"name": "HSE06, without phonons or spin–orbit coupling", "program": "dft", "known_error": "In our one test on a magnet of a 4d or 5d metal HSE06's gap was about 2 eV wider than the measured one, and in 44 magnetic insulators of 3d metals it missed by 0.7 eV on average."}, "notes": ["Whether the gap is direct is judged in the zone of the magnetic cell, which is twice as large as the crystal's primitive cell and folds its bands.", "The remaining notes are on the crystal's structure and ground state.", "r²SCAN+rVV10 can choose the wrong magnetic order, or give one to a crystal that really has none."], "caution": "The crystal's structure or ground state is in some doubt; see the notes after the results.", "structure": {"cell": {"a": 6.68, "b": 5.425, "c": 6.08, "beta": 106.27}, "sites": [["Pd", "4i", 0.2585, 0, 0.8833], ["N", "4i", 0.0663, 0, 0.5789], ["F", "2a", 0, 0, 0], ["F", "4i", 0.4612, 0, 0.2057]], "relaxed_in": "r²SCAN+rVV10", "starting_structure": "a calculated one from the Alexandria database"}, "values": {"band_gap_eV": 0.8, "gap_type": "indirect", "least_direct_gap_eV": 0.86, "sizes_of_the_largest_moments_within_atomic_spheres_μB": {"Pd": 0.37}}, "ground_state": {"method": "r²SCAN+rVV10", "program": "dft", "energy_above_hull_meV_per_atom": 158, "band_gap_eV": 0.44, "magnetic_order": "antiferromagnetic"}, "notes_on_the_results": {"notes": ["The remaining notes are on the crystal's structure and ground state.", "The crystal's relaxation began in space group P-1 with 7 atoms in the primitive cell, and ended within 0.03 Å of the higher symmetry of space group C2/m.", "The crystal's strongest bonds, judged by their lengths, formed layers before its relaxation, and now form a three-dimensional network."]}, "run_times": {"this_property": ["HSE06 single point with band energies, 2 runs (14 atoms, 48 k-points, bands at 12 k-points, spin-polarised): 42 to 46 s each on 16 vCPUs (AMD EPYC).", "PBEsol+U single point, 2 runs (14 atoms, 18 k-points, spin-polarised): 8 s each on 4 vCPUs (AMD EPYC).", "PBEsol+U search for the lowest filling of the orbitals (14 atoms, 18 k-points, spin-polarised, light settings): 35 s on 4 vCPUs (AMD EPYC).", "Together these used 27 vCPU-minutes."]}}